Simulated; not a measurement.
{"formula": "BaCaZnP2", "space_group": "Cmc2_1", "property": "lattice thermal conductivity", "of": {"temperature_K": 300}, "method": {"name": "the phonons' Boltzmann equation with three-phonon, four-phonon and isotope scattering, and wave-like tunnelling between branches, on forces from r²SCAN+rVV10", "program": "The DFT code, phono3py 4.13 and FourPhonon 1.3, with our own scripts for the force constants", "known_error": "In our test of r²SCAN near 300 K on 44 crystals that are bonded in three dimensions, it lay typically 13% above single crystals' measured values and 50% above polycrystals', and one in ten was off by a factor of 2."}, "notes": ["The crystal is taken as perfectly ordered, and any mixing of its elements on one kind of site, as in a solid solution, would usually lower the conductivity, and greatly if their masses differ widely.", "The conductivity is a mean over directions, for the perfect lattice as it is at 0 K, whether or not that survives to this temperature.", "The force constants were fitted to the forces in 142 randomly displaced supercells, with Born charges found by perturbation theory with r²SCAN.", "The strongest bonds set the cubic forces' share, which says little of a loosely held atom.", "The carriers' medians are weighted by the heat that each mode carries, and that of the free path needn't be the product of the other two. These medians follow whichever modes still carry the heat, so more scattering can raise them.", "The carriers' speed along a direction is only its part that way, and the figures that name no direction are of the mean.", "Branches are counted from the lowest at each wavevector.", "The phonons' mesh has 918 wavevectors, and a listed mode's share of the heat is that of all its equivalent wavevectors together. The modes nearest Γ also stand for the longer waves that the mesh misses, so their shares, and those of the lowest frequencies, depend on the mesh.", "Tunnelling between branches is in the conductivity, and is left out of the shares of the heat and of the medians.", "Wavevectors q are in the reciprocal axes of the conventional cell."], "caution": "The crystal's structure or ground state is in some doubt; see the notes after the results.", "values": {"conductivity_W_per_m_K": 2.6, "conductivity_by_axis_W_per_m_K": {"a": 4.2, "b": 1.6, "c": 2.2}, "isotopically_pure_conductivity_W_per_m_K": 2.7, "conductivity_in_100_nm_grains_W_per_m_K": 1.8, "conductivity_by_axis_within_one_100_nm_grain_W_per_m_K": {"a": 3.1, "b": 0.95, "c": 1.4}, "frequency_below_which_heat_is_carried_in_100_nm_grains_cm-1": {"50%": 56, "90%": 144}, "percent_of_heat_by_the_lowest_three_branches_in_100_nm_grains": 56, "lattice_thermal_diffusivity_mm2_per_s": 1.8, "isochoric_heat_capacity_MJ_per_m3_K": 1.47, "heat_carriers": {"median_free_path_nm": 32, "median_speed_km_per_s": 2.0, "median_lifetime_ps": 14, "percent_of_heat_capacity_that_carries_half_the_heat": 0.98}, "heat_carriers_along_the_best_direction": {"median_speed_km_per_s": 1.5, "median_lifetime_ps": 8.4, "percent_of_heat_capacity_that_carries_half_the_heat": 1.7}, "heat_carriers_along_the_worst_direction": {"median_speed_km_per_s": 1.8, "median_lifetime_ps": 25, "percent_of_heat_capacity_that_carries_half_the_heat": 0.17}, "frequency_below_which_heat_is_carried_cm-1": {"50%": 42, "90%": 120}, "percent_of_heat_by_frequency_cm-1": {"0 to 20": 11, "20 to 40": 37, "40 to 60": 18, "60 to 80": 12, "80 to 100": 7, "100 to 120": 5, "120 to 140": 3, "140 to 160": 2, "160 to 180": 2, "over 180": 4}, "percent_of_heat_by_branch": {"1": 21, "2": 22, "3": 25, "4": 4, "5": 4, "6": 4, "7 to 30": 20}, "modes_that_carry_the_most_heat": [{"branch": 3, "at": "q = (1/17, 0, 0)", "equivalent_wavevectors": 2, "frequency_cm-1": 26, "speed_km_per_s": 5.3, "lifetime_ps": 67, "percent_of_heat": 4.0}, {"branch": 3, "at": "q = (0, 0, 1/9)", "equivalent_wavevectors": 2, "frequency_cm-1": 20, "speed_km_per_s": 4.1, "lifetime_ps": 67, "percent_of_heat": 2.4}, {"branch": 3, "at": "q = (0, 1/3, 1/9)", "equivalent_wavevectors": 4, "frequency_cm-1": 36, "speed_km_per_s": 4.1, "lifetime_ps": 29, "percent_of_heat": 2.3}, {"branch": 2, "at": "q = (1/17, 0, 1/9)", "equivalent_wavevectors": 4, "frequency_cm-1": 19, "speed_km_per_s": 2.8, "lifetime_ps": 74, "percent_of_heat": 2.2}, {"branch": 3, "at": "q = (1/17, 0, 1/9)", "equivalent_wavevectors": 4, "frequency_cm-1": 32, "speed_km_per_s": 4.8, "lifetime_ps": 25, "percent_of_heat": 2.2}, {"branch": 3, "at": "q = (0, 1/3, 0)", "equivalent_wavevectors": 2, "frequency_cm-1": 27, "speed_km_per_s": 3.9, "lifetime_ps": 39, "percent_of_heat": 1.9}, {"branch": 2, "at": "q = (1/17, 1/3, 0)", "equivalent_wavevectors": 4, "frequency_cm-1": 22, "speed_km_per_s": 2.5, "lifetime_ps": 56, "percent_of_heat": 1.8}, {"branch": 3, "at": "q = (1/17, 1/3, 1/9)", "equivalent_wavevectors": 8, "frequency_cm-1": 42, "speed_km_per_s": 3.9, "lifetime_ps": 14, "percent_of_heat": 1.7}], "heat_capacity_weighted_anharmonic_linewidth_percent_of_frequency": 1.8, "cubic_forces_at_classical_thermal_displacements_percent_of_harmonic": 20, "four_phonon_percent_of_heat_carrying_phonons_scattering": 4, "tunnelling_percent_of_conductivity": 4}, "structure": {"cell": {"a": 4.092, "b": 16.734, "c": 7.714}, "sites": [["Ba", "4a", 0, 0.0346, 0], ["Ca", "4a", 0, 0.2097, 0.3336], ["Zn", "4a", 0, 0.3695, 0.094], ["P", "4a", 0, 0.174, 0.717], ["P", "4a", 0, 0.4152, 0.8068]], "relaxed_in": "r²SCAN+rVV10", "starting_structure": "a calculated one from the Open Quantum Materials Database"}, "ground_state": {"method": "r²SCAN+rVV10", "program": "dft", "energy_above_hull_meV_per_atom": 91, "magnetic_order": "none"}, "notes_on_the_results": {"notes": ["The conductivity would be 4% higher without four-phonon scattering, and 2% lower in the relaxation-time approximation.", "Our own correction for the longest sound waves, which phono3py's mesh samples poorly, gives 12% of the conductivity.", "The grains' walls are taken to scatter every phonon. The conductivity in grains includes 0.10 W/(m K) of tunnelling, which was calculated again with the walls' scattering added to the modes' widths. The values by axis within one grain include tunnelling.", "Tunnelling isn't calculated again for the mean values without four-phonon scattering and with one isotope of each element, but is held at 0.10 W/(m K).", "By the fitted force constants, the lowest optical mode at Γ is 64 cm⁻¹, moving the atoms mostly along b, with 69% of its kinetic energy on Ba, 14% on P and 13% on Zn; and the lowest mode of the waves that double the cell, at q = (0, 0, 1/2), is 42 cm⁻¹, moving the atoms mostly along b, with 55% of its kinetic energy on Ba, 20% on Zn, 15% on P and 10% on Ca. A mode can be low because its atoms are heavy, so these shares needn't show which atom is held most loosely.", "A separate calculation of its harmonic spectrum, by frozen waves, found no imaginary mode at its own wavevectors.", "The remaining notes are on the crystal's structure and ground state.", "The crystal lies 91 meV per atom above another structure of this formula, one from OQMD in space group Cmc2_1 too but with its atoms arranged differently.", "In r²SCAN+rVV10, a gap as narrow as this crystal's is often half the real one, or less."]}, "run_times": {"this_property": ["Drawing of randomly displaced supercells: 1 s on 4 vCPUs (Intel Xeon).", "r²SCAN+rVV10 single point, 146 runs: from 10 s (30 atoms, 3×3×3 k-mesh) to 78 s (50 atoms, 24 k-points) on 16 vCPUs, summing to 50 min.", "r²SCAN DFPT permittivity and Born charges with their ground state (10 atoms, 80 k-points, 640-point k-mesh for the density and further k-points of its own for the field's response): 79 s on 16 vCPUs (AMD EPYC).", "phono3py and FourPhonon, phonon Boltzmann transport with three-phonon scattering and randomly sampled four-phonon processes, after a fit of force constants to given forces (10 atoms, 918 three-phonon q-points): 5.2 min on 16 vCPUs (AMD EPYC).", "Together these used 15 vCPU-hours."]}}